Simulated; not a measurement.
{"material": "amorphous SiO₂/largely crystalline HfO₂ with an oxide layer of 75% Pb and 25% Sr", "family": "dipole layers between amorphous silica and largely crystalline hafnia", "design": {"dopant": "Pb", "codopant": "Sr", "share": 25}, "added_cations_1e14_per_cm2": {"Pb": 5.44, "Sr": 1.81}, "method": "Learned potentials made this structure. NEP89 quenched the two films, and PET-MAD relaxed them, and then, with every mass set to 25 u, melted the middle of the stack at 5000 K, held it at 3200 K for 4.5 ps, cooled it to 1400 K in 9 ps and then to 100 K, and relaxed it. r²SCAN at 500 eV (PAW, Γ point, dipole correction) then relaxed it for up to 12 steps, towards 0.12 eV/Å. Atoms tagged 0 stayed where the potentials put them, and those tagged 2 moved as one body. The undoped stacks' and crystalline oxides' values were calculated beforehand in the DFT code, with the same PAW files. A threshold shift is the vacuum step of a blank, which is the same stack with a layer of HfO₂, less this stack's.", "check_against_measurements": "This method missed its check: for six elements, differences between mean shifts were 0.32 V off, where 0.25 was allowed and predicting no change gives 0.44. That supports a large change's direction, and not its size. The other quantities are unchecked. No measured shift was compared for Pb. Measured with Sr alone, in other stacks: the most negative of five caps of unknown dose (Kirsch et al., Applied Physics Letters, 2008), whose shifts were 0.25 to 0.6 V in size (Sivasubramani et al., VLSI Symposium 2007).", "limits": "There is no silicon channel, gate metal or fixed charge, and the layer was put at the interface by hand. The potentials have no explicit long-range electrostatics. PET-MAD's energies favour large dipoles more than r²SCAN's do, so it probably exaggerates differences between layers. The slab's free faces can set its gap. The melt's height is fixed by an assumed volume for each oxide, which the added thickness mostly repeats.", "note": "This is one small glass. Its step scatters from glass to glass by 0.6 to 1.2 V, depending on the layer, so only the mean of many is a prediction. A state's shares are as the DFT code divides it among the atoms, and another division would give other shares.", "zero_of_the_shifts": "The blank only adds HfO₂ to HfO₂, which should shift nothing, yet its vacuum step lies 0.26 ± 0.05 V from that of the stack with no layer, for an unknown cause. So the zero of these shifts is unsure by about that much, and those from the blank were mostly more negative than the measured ones.", "threshold_shift_of_all_cells_V": {"mean": -1.01, "standard_error": 0.082, "cells": 128, "mean_from_the_stack_with_no_layer": -0.745}, "r2SCAN": {"vacuum_step_hafnia_less_silica_eV": -0.747, "slab_gap_eV": 3.631, "highest_filled_state_shares": {"O": 0.76, "Si": 0.02, "Hf": 0.03, "Pb": 0.19, "Sr": 0.0}, "lowest_empty_state_shares": {"O": 0.39, "Si": 0.01, "Hf": 0.16, "Pb": 0.42, "Sr": 0.02}, "threshold_shift_V": -0.204, "largest_force_left_eV_per_angstrom": 1.445, "dopants": {"Pb": {"effective_coordination_number": 3.8, "oxygen_bond_angstrom": 2.407, "share_of_its_oxygens_on_Si": 0.45, "share_of_its_oxygens_on_Hf": 0.59}, "Sr": {"effective_coordination_number": 7.09, "oxygen_bond_angstrom": 2.597, "share_of_its_oxygens_on_Si": 0.47, "share_of_its_oxygens_on_Hf": 0.73}}, "Si_O_Si_bridges": 40, "oxygens_on_one_Si": 15, "O_O_bonds": 0}, "structure_from_the_learned_potentials": {"cell_angstrom": [10.5, 10.5, 29.0], "elements": "O O O O Si O O Si O O O Si O O Si O O Si O O O O O O O O O O Si O Si O Si O O Si O Si O O O O Si O Si O O Si O O Si Si Si O O Si O O O O O Si Si O Si Si O Si Si Si O O O O O O O O O O Hf Hf Hf Hf Hf O Hf O O Hf Hf O O O O O O O O Hf O O O Hf Hf O Hf O O Hf Hf O Hf O O Hf O O O O O O Hf O O Hf Hf Hf O O Hf Hf Hf O Hf O O O O O O O O O Pb Pb O O O O O Pb Sr O Sr Pb Pb O O Pb", "tags": "0100001010110000100011001011011001110111011010101010100011111110001101102121212122212111221212222211221212211112222121111221121121112222111112211111111111111111", "positions_angstrom": [[1.927, 1.31, 7.485], [7.564, 7.586, 9.837], [3.949, 4.829, 5.713], [0.362, 1.265, 5.364], [1.901, 1.433, 5.852], [4.692, 8.739, 5.229], [4.724, 6.138, 11.341], [2.369, 4.428, 5.843], [1.322, 1.027, 12.718], [0.579, 6.617, 7.287], [3.171, 6.946, 14.24], [5.937, 5.02, 11.633], [9.398, 4.539, 7.064], [5.057, 4.369, 7.914], [8.849, 8.543, 5.909], [2.846, 0.21, 5.337], [2.008, 9.262, 13.788], [0.757, 1.27, 8.601], [10.086, 7.746, 5.188], [2.122, 8.178, 5.708], [0.022, 9.477, 11.97], [10.236, 10.314, 14.542], [7.41, 8.107, 5.276], [7.438, 3.297, 8.29], [5.339, 2.502, 9.739], [5.612, 6.641, 6.523], [4.729, 8.025, 9.512], [3.544, 8.338, 11.875], [5.364, 5.053, 6.483], [2.343, 3.38, 12.325], [8.458, 3.524, 16.098], [6.166, 9.104, 7.347], [8.04, 3.655, 6.813], [9.692, 4.519, 16.306], [0.269, 5.311, 9.414], [8.738, 8.279, 9.082], [9.86, 1.13, 7.796], [10.46, 9.548, 10.383], [3.725, 1.571, 13.722], [0.813, 2.514, 9.574], [2.357, 2.89, 5.29], [8.956, 9.768, 9.774], [7.19, 5.429, 14.219], [6.804, 4.389, 6.002], [2.735, 1.806, 12.497], [1.598, 4.3, 7.299], [3.496, 1.336, 11.072], [5.981, 8.136, 6.04], [6.05, 0.473, 11.596], [1.528, 5.65, 5.089], [5.04, 1.1, 10.515], [9.491, 1.085, 6.209], [6.091, 3.735, 9.04], [8.904, 10.156, 5.758], [3.611, 9.394, 7.535], [0.962, 7.053, 5.77], [5.366, 3.727, 12.314], [10.41, 7.904, 9.808], [0.642, 6.288, 11.901], [0.995, 10.395, 9.523], [6.539, 4.803, 10.139], [0.734, 10.14, 13.319], [3.82, 7.295, 10.669], [8.875, 8.168, 7.483], [4.966, 9.235, 8.426], [0.256, 5.11, 7.802], [2.408, 6.807, 9.992], [0.824, 6.53, 10.379], [3.306, 9.262, 5.936], [3.372, 8.376, 13.535], [5.116, 0.066, 9.27], [8.444, 2.309, 5.989], [2.468, 6.735, 23.849], [9.938, 8.26, 19.542], [2.464, 1.486, 23.852], [7.356, 10.142, 15.186], [5.966, 9.175, 23.908], [5.769, 5.708, 14.857], [4.213, 1.526, 21.898], [2.094, 8.523, 19.568], [9.466, 5.364, 22.378], [4.216, 2.779, 23.482], [0.717, 8.028, 23.48], [9.553, 6.549, 16.408], [7.715, 8.028, 23.479], [8.232, 6.348, 18.163], [1.026, 6.793, 19.621], [9.549, 0.366, 20.309], [7.715, 1.528, 21.897], [0.716, 2.778, 23.48], [4.097, 5.061, 19.38], [2.466, 9.176, 23.911], [6.033, 5.145, 20.14], [0.718, 4.249, 22.092], [0.712, 1.527, 21.896], [2.466, 3.927, 23.909], [9.465, 6.732, 23.85], [7.713, 6.778, 21.895], [2.224, 5.19, 20.301], [9.053, 10.473, 16.202], [5.964, 6.735, 23.85], [9.466, 3.924, 23.903], [3.137, 6.587, 18.478], [2.468, 0.114, 22.383], [0.654, 9.998, 19.404], [5.966, 1.486, 23.852], [5.966, 5.364, 22.379], [7.399, 3.882, 17.33], [9.682, 5.32, 20.205], [7.699, 1.168, 19.732], [4.251, 1.245, 19.747], [7.716, 9.501, 22.092], [5.966, 0.115, 22.382], [9.466, 9.172, 23.903], [5.966, 3.926, 23.906], [7.906, 4.763, 19.343], [4.214, 6.776, 21.893], [4.069, 0.001, 18.23], [0.696, 6.496, 17.696], [3.764, 3.075, 18.946], [5.996, 8.135, 18.486], [4.216, 4.249, 22.092], [4.216, 8.026, 23.48], [8.741, 8.42, 16.808], [6.115, 2.258, 19.056], [7.716, 2.779, 23.48], [5.47, 3.175, 17.424], [8.027, 8.361, 18.667], [4.216, 9.499, 22.093], [0.583, 6.939, 15.19], [2.311, 6.601, 16.19], [4.014, 8.5, 18.493], [9.468, 0.114, 22.38], [0.72, 9.5, 22.093], [2.466, 5.364, 22.38], [7.715, 4.251, 22.091], [5.953, 0.168, 20.338], [2.347, 0.556, 20.232], [7.122, 5.674, 12.576], [4.818, 4.986, 17.531], [8.777, 1.964, 16.12], [9.466, 1.482, 23.852], [0.715, 6.775, 21.895], [0.263, 10.478, 17.594], [6.376, 1.344, 13.986], [6.729, 8.731, 11.683], [5.035, 2.132, 15.872], [8.721, 2.918, 19.511], [7.952, 10.372, 18.217], [8.243, 6.5, 14.829], [2.268, 4.779, 15.629], [0.611, 4.953, 13.798], [6.103, 8.028, 15.7], [4.605, 9.25, 14.128], [4.063, 4.118, 14.263], [3.365, 0.308, 15.671], [0.523, 3.064, 19.927], [3.623, 8.292, 16.614], [7.74, 3.903, 14.642], [2.612, 3.651, 10.068]]}, "structure_after_r2SCAN": {"cell_angstrom": [10.5, 10.5, 29.0], "elements": "O O O O Si O O Si O O O Si O O Si O O Si O O O O O O O O O O Si O Si O Si O O Si O Si O O O O Si O Si O O Si O O Si Si Si O O Si O O O O O Si Si O Si Si O Si Si Si O O O O O O O O O O Hf Hf Hf Hf Hf O Hf O O Hf Hf O O O O O O O O Hf O O O Hf Hf O Hf O O Hf Hf O Hf O O Hf O O O O O O Hf O O Hf Hf Hf O O Hf Hf Hf O Hf O O O O O O O O O Pb Pb O O O O O Pb Sr O Sr Pb Pb O O Pb", "tags": "0100001010110000100011001011011001110111011010101010100011111110001101102121212122212111221212222211221212211112222121111221121121112222111112211111111111111111", "positions_angstrom": [[1.927, 1.31, 7.485], [7.453, 7.554, 9.849], [3.949, 4.829, 5.713], [0.362, 1.265, 5.364], [1.901, 1.433, 5.852], [4.692, 8.739, 5.229], [4.505, 6.133, 11.269], [2.369, 4.428, 5.843], [1.225, 1.28, 12.49], [0.579, 6.617, 7.287], [3.17, 7.364, 14.141], [5.855, 5.248, 11.524], [9.398, 4.539, 7.064], [5.057, 4.369, 7.914], [8.849, 8.543, 5.909], [2.846, 0.21, 5.337], [2.175, 9.678, 13.607], [0.757, 1.27, 8.601], [10.086, 7.746, 5.188], [2.122, 8.178, 5.708], [0.034, 9.555, 11.896], [10.282, 10.613, 14.352], [7.41, 8.107, 5.276], [7.438, 3.297, 8.29], [5.287, 2.538, 9.672], [5.612, 6.641, 6.523], [4.645, 7.944, 9.355], [3.242, 8.414, 11.61], [5.364, 5.053, 6.483], [2.394, 3.508, 12.052], [8.378, 4.107, 15.877], [6.166, 9.104, 7.347], [8.04, 3.655, 6.813], [9.571, 5.153, 16.189], [0.207, 5.291, 9.41], [8.544, 8.292, 9.082], [9.86, 1.13, 7.796], [10.405, 9.526, 10.299], [3.663, 1.631, 13.514], [0.816, 2.541, 9.536], [2.357, 2.89, 5.29], [8.914, 9.777, 9.705], [7.011, 5.766, 14.06], [6.804, 4.389, 6.002], [2.69, 1.936, 12.276], [1.598, 4.3, 7.299], [3.438, 1.341, 10.915], [5.981, 8.136, 6.04], [6.015, 0.918, 11.712], [1.528, 5.65, 5.089], [5.016, 1.15, 10.478], [9.491, 1.085, 6.209], [6.094, 3.754, 9.022], [8.904, 10.156, 5.758], [3.611, 9.394, 7.535], [0.962, 7.053, 5.77], [5.365, 3.993, 12.348], [10.381, 7.899, 9.811], [0.642, 6.325, 11.856], [0.971, 10.389, 9.485], [6.509, 4.839, 10.115], [0.774, 10.361, 13.12], [3.709, 7.334, 10.508], [8.875, 8.168, 7.483], [4.966, 9.235, 8.426], [0.256, 5.11, 7.802], [2.325, 6.751, 9.855], [0.761, 6.553, 10.321], [3.306, 9.262, 5.936], [3.432, 8.68, 13.226], [5.202, -0.007, 9.37], [8.444, 2.309, 5.989], [2.181, 7.725, 23.386], [9.681, 9.18, 19.187], [2.177, 2.476, 23.389], [7.35, 10.485, 14.659], [5.679, 10.165, 23.444], [5.624, 5.611, 14.897], [3.926, 2.515, 21.434], [1.851, 9.52, 19.245], [9.18, 6.354, 21.914], [3.929, 3.768, 23.019], [0.43, 9.017, 23.016], [9.306, 7.225, 16.108], [7.428, 9.018, 23.016], [7.845, 7.167, 17.776], [0.788, 7.786, 19.245], [9.226, 1.301, 19.836], [7.428, 2.518, 21.434], [0.429, 3.767, 23.017], [3.863, 6.112, 19.044], [2.18, 10.165, 23.448], [5.782, 6.068, 19.784], [0.431, 5.239, 21.628], [0.425, 2.516, 21.432], [2.18, 4.916, 23.446], [9.178, 7.722, 23.386], [7.426, 7.767, 21.432], [1.94, 6.152, 19.87], [8.879, 11.002, 15.739], [5.677, 7.724, 23.386], [9.179, 4.913, 23.44], [2.79, 7.597, 18.102], [2.182, 1.104, 21.92], [0.398, 10.965, 19.042], [5.679, 2.475, 23.389], [5.679, 6.354, 21.915], [7.19, 4.662, 16.87], [9.375, 6.221, 19.766], [7.386, 2.069, 19.174], [4.008, 2.317, 19.253], [7.429, 10.49, 21.628], [5.679, 1.104, 21.919], [9.18, 10.162, 23.44], [5.68, 4.916, 23.443], [7.606, 5.598, 18.972], [3.927, 7.765, 21.429], [3.765, 0.996, 17.784], [0.399, 7.365, 17.357], [3.574, 4.2, 18.507], [5.68, 9.035, 18.185], [3.929, 5.238, 21.629], [3.929, 9.016, 23.016], [8.6, 9.116, 16.525], [5.817, 3.174, 18.362], [7.43, 3.768, 23.017], [5.14, 4.394, 16.844], [7.772, 9.174, 18.359], [3.929, 10.488, 21.63], [0.332, 7.393, 14.811], [2.077, 7.296, 15.951], [3.725, 9.502, 18.116], [9.181, 1.103, 21.917], [0.433, 10.49, 21.63], [2.18, 6.353, 21.916], [7.429, 5.24, 21.627], [5.641, 1.198, 19.863], [2.084, 1.591, 19.751], [6.871, 6.071, 12.472], [4.713, 6.282, 17.28], [8.662, 2.541, 15.906], [9.18, 2.471, 23.389], [0.428, 7.764, 21.432], [0.144, 11.239, 17.174], [5.862, 2.13, 13.753], [7.044, 9.456, 12.578], [4.256, 3.215, 15.58], [8.46, 3.786, 19.036], [7.691, 11.119, 17.78], [7.847, 7.047, 14.659], [2.145, 5.433, 15.662], [0.302, 5.303, 13.809], [5.716, 8.183, 15.661], [4.969, 9.154, 13.488], [3.567, 4.853, 13.769], [2.594, 1.3, 15.718], [0.267, 4.084, 19.442], [3.315, 9.29, 16.23], [7.918, 4.399, 14.299], [2.625, 3.715, 9.814]]}, "run_times": ["melt and quench of 2 cells with the learned potential PET-MAD, 64 runs (160 atoms): 2,044 to 4,398 s each on 4 vCPUs (AMD EPYC, Intel Xeon).", "r²SCAN relaxation, 128 runs (160 atoms): 132 to 1,260 s each on 16 vCPUs (AMD EPYC, Intel Xeon).", "HSE06 single point, 4 runs (160 atoms): 402 to 963 s each on 16 vCPUs (AMD EPYC, Intel Xeon)."]}